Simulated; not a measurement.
{"formula": "Zr6O", "space_group": "P-31m", "property": "surface energy and work function", "of": {"face": "(0 0 0 1)", "terminations": ["O, with 3 Zr at 1.31 Å beneath it as cut", "3 Zr, with 3 Zr at 2.55 Å beneath it as cut"]}, "method": {"name": "r²SCAN on a slab", "program": "dft", "known_error": "In our r²SCAN tests, work functions were 0.2 eV too low on average and up to 0.7 (37 faces of 16 crystals), and five elements' mean surface energies within 21% of measurement; compounds' are untested."}, "notes": ["The surface stress is rough: in our test on one face of a metal, it went from 0.8 to 1.9 N/m with the mesh and the thickness.", "The cut breaks 32.6 Zr–Zr (3.22 to 3.25 Å) and 10.9 Zr–O (2.28 Å) bonds per nm², for the two new faces together.", "The slab's two sides differ, so its energy and stress are their means, and any pair of numbers is in the order of the terminations.", "The slab is bare and stoichiometric. A learned potential (PET-OMat) chose its cut and starting positions, from which r²SCAN relaxed it, with its middle held. A reconstruction may have been missed, and no other thickness was tried."], "caution": "The crystal's structure or ground state is in some doubt; see the notes after the results.", "values": {"mean_surface_energy_J_per_m2": 1.67, "work_function_eV": [3.74, 4.21], "mean_tensile_surface_stress_averaged_over_directions_N_per_m": 0.9, "outer_atoms_move_out_from_slab_middle_A": [{"O": -0.39}, {"Zr": -0.09}]}, "structure": {"cell": {"a": 5.649, "c": 5.183}, "sites": [["Zr", "6k", 0.3303, 0, 0.2535], ["O", "1a", 0, 0, 0]], "relaxed_in": "r²SCAN", "starting_structure": "a calculated one, made by putting other elements into a structure from the Materials Project or the Crystallography Open Database and relaxing it with the learned potential PET-OMat", "slab": {"atoms": 21, "thickness_A": 15.6, "surface_cell": {"a": 5.65, "b": 5.65, "gamma": 120.0}}}, "ground_state": {"method": "r²SCAN", "program": "dft", "energy_above_hull_meV_per_atom": 15, "magnetic_order": "none"}, "notes_on_the_results": {"notes": ["Another cut of this face gives 1.66 J/m².", "The remaining notes are on the crystal's structure and ground state.", "The crystal lies 15 meV per atom above another structure of this formula, one built by analogy with a form of Ti₆O, in space group P-31c."]}, "run_times": {"this_property": ["The learned potential PET-OMat, first guess at the structure, which DFT may not use (7 atoms): 10 s on 4 vCPUs (AMD EPYC).", "The learned potential PET-OMat, screening and relaxations of candidate slabs, 3 runs (at most 112 atoms): from 39 s (1 face) to 3.3 min (13 faces) on 16 vCPUs (AMD EPYC), summing to 4.7 min.", "r²SCAN relaxation in a fixed cell, 2 runs (cell with vacuum): 28 s (35 atoms, 25 k-points, 5 steps) and 44 s (42 atoms, 28 k-points, 7 steps) on 16 vCPUs (AMD EPYC).", "r²SCAN relaxation in a fixed cell, 2 runs (21 atoms, 49 k-points, cell with vacuum): 1.7 min (5 steps) and 2.3 min (6 steps) on 4 vCPUs (Intel Xeon Platinum 8488C).", "r²SCAN single point, 8 runs: from 23 s (7 atoms, 1,300 k-points) to 3.9 min (42 atoms, 60 k-points, cell with vacuum) on 4 vCPUs, summing to 13 min.", "Together these used 2.7 vCPU-hours.", "These runs were for 4 cuts of its faces together."]}}